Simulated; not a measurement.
{"formula": "Rb3Ag2CeBr9", "space_group": "C2/m", "property": "relaxed structure and formation energy", "method": {"name": "r²SCAN+rVV10", "program": "dft", "known_error": "On compounds with a large volume per atom in our tests, it missed measured formation enthalpies by 0.06 eV per atom and volumes by 1.7% on average. Its competing phases and elements may have used any of our builds. Put on one zero, their energies agreed within 0.13 meV per atom in nine of ten, but about one magnetic run in fifty ended in another state."}, "notes": ["A learned potential took the relaxation's first steps, and DFT finished it. No distortion of lower symmetry was looked for, except any that an order of spins or orbitals brings, so the crystal may be unstable against one.", "The hull is built from a list of measured and predicted phases of these elements, in the same method. Most of those were relaxed by a learned potential and then loosely by DFT, which in a few left the potential's cell as it was.", "In our tests the cohesive energies of 22 transition metals missed by 0.4 eV per atom on average, and a compound carries its elements' errors in proportion.", "The states at the Fermi level are averaged over about 0.1 eV.", "A label such as Rb1 counts that element's sites, in the structure's order.", "The formation energy is relative to bcc Rb, fcc Ag, fcc Ce and solid Br₂.", "Our list of phases has no other structure of this formula, so none was compared.", "r²SCAN leaves the 4f electron of trivalent Ce at the Fermi level, which can make an insulator a metal. A partly filled 4f shell has several states in r²SCAN, and a calculation can end in one that is up to 0.1 eV per atom above the lowest.", "Without a U, r²SCAN+rVV10 can turn an insulating oxide or halide with moments into a metal.", "r²SCAN+rVV10 can give a metal moments that are too large, or that the real one lacks, and can choose the wrong order.", "The moment on Ce is the spin alone, without the orbital moment, which opposes the spin and is usually larger."], "caution": "Some of these results are doubtful; see the notes after them.", "values": {"formation_energy_eV_per_atom": -1.508, "energy_above_hull_meV_per_atom": 41, "cohesive_energy_eV_per_atom": 3.28, "band_gap_eV": 0.0, "states_at_fermi_level_per_eV_per_atom": 0.65, "unenhanced_sommerfeld_coefficient_mJ_per_K2_per_mol_of_atoms": 1.53, "density_g_per_cm3": 4.36, "volume_Å3_per_atom": 33.77, "magnetic_order": "ferromagnetic", "kind_of_order_is_decided_in_this_method": false, "net_moment_μB_per_formula_unit": 0.94, "dimensions_of_bonding": 3, "is_polar": false, "nearest_neighbours_Å": {"Ag–Br": 2.69, "Ce–Br": 2.79, "Rb–Br": 3.4}, "neighbours": {"Rb1": "8 Br (2 at 3.40, 2 at 3.81 and 4 at 3.89 Å) [4 more Br at 4.37 Å]", "Rb2": "11 Br at 3.53 to 4.26 Å [1 more Br at 4.89 Å]", "Ag": "6 Br at 2.69 to 3.00 Å [AgBr₆ octahedron, uneven bonds, angles 82 to 102°]", "Ce": "6 Br (2 at 2.79 and 4 at 2.82 Å) [CeBr₆ octahedron]", "Br1 and Br2": "2 Ag at 2.69 to 2.75 Å (180° apart) and 4 Rb at 3.53 to 3.89 Å", "Br3": "1 Ce at 2.79 Å, 1 Ag at 3.00 Å and 3 Rb (1 at 3.40 and 2 at 3.82 Å)", "Br4": "1 Ag at 2.81 Å, 1 Ce at 2.82 Å and 4 Rb at 3.69 to 4.37 Å"}, "lowest_mixture_of_other_formulas": [{"formula": "Rb2CeBr5", "space_group": "Pnma", "share_of_atoms": 0.533, "formation_energy_eV_per_atom": -2.143, "structure_is_from": "the Materials Project"}, {"formula": "RbAgBr3", "space_group": "P4mm", "share_of_atoms": 0.333, "formation_energy_eV_per_atom": -1.043, "structure_is_from": "the Materials Project"}, {"formula": "AgBr", "space_group": "Fm-3m", "share_of_atoms": 0.133, "formation_energy_eV_per_atom": -0.436, "structure_is_from": "the Materials Project"}], "energy_above_that_mixture_meV_per_atom": 41}, "structure": {"cell": {"a": 13.581, "b": 7.615, "c": 9.798, "beta": 91.13}, "sites": [["Rb", "2a", 0, 0, 0], ["Rb", "4i", 0.3368, 0, 0.7149], ["Ag", "4i", 0.3343, 0, 0.1564], ["Ce", "2c", 0, 0, 0.5], ["Br", "2b", 0, 0.5, 0], ["Br", "4e", 0.25, 0.25, 0], ["Br", "4i", 0.1385, 0, 0.2929], ["Br", "8j", 0.1132, 0.2586, 0.6376]], "relaxed_in": "r²SCAN+rVV10", "before_relaxation": {"source": "a calculated one from the Alexandria database", "space_group": "P-3m1", "cell": {"a": 7.97, "c": 9.958}, "sites": [["Rb", "1a", 0, 0, 0], ["Rb", "2d", "1/3", "2/3", 0.2704], ["Ag", "2d", "1/3", "2/3", 0.8478], ["Ce", "1b", 0, 0, 0.5], ["Br", "3e", 0.5, 0, 0], ["Br", "6i", 0.1656, 0.8344, 0.6648]]}}, "notes_on_the_results": {"notes": ["The crystal's relaxation began in space group P-3m1 with 15 atoms in the primitive cell, and didn't keep that symmetry.", "Through its 6 Br, Ag shares corners with 3 Ag (Ag–Br–Ag 180°) and 3 Ce. Through its 6 Br, Ce shares corners with 6 Ag. That count leaves out Rb.", "The magnetic order is undecided, since the lowest states are too close to rank with confidence.", "Its Fermi level lies about 0.2 eV below a gap of about 0.5 eV, with 2 holes between them for every 30 atoms."]}, "run_times": {"relaxation_and_ground_state": ["The learned potential PET-MAD, first guess at the structure, which DFT may not use (15 atoms): 9 s on 4 vCPUs (Intel Xeon).", "r²SCAN+rVV10 single point, 3 runs (15 atoms): from 20 s (72 k-points, light settings) to 27 s (36 k-points, spin-polarised, light settings) on 4 vCPUs (Intel Xeon), summing to 70 s.", "r²SCAN+rVV10 single point, 11 runs (spin-polarised): from 9 s (15 atoms, 36 k-points, light settings) to 84 s (30 atoms, 36 k-points, light settings) on 16 vCPUs (Intel Xeon), summing to 6.7 min.", "r²SCAN+rVV10 relaxation, 8 runs: from 17 s (15 atoms, 288 k-points, 2 steps) to 13 min (30 atoms, 144 k-points, spin-polarised, 10 steps) on 16 vCPUs (Intel Xeon), summing to 24 min.", "r²SCAN+rVV10 single point with band energies, 2 runs (30 atoms, 144 k-points, spin-polarised): 5.4 min (bands at 35 k-points) and 5.4 min (bands at 92 k-points) on 16 vCPUs (Intel Xeon).", "Together these used 11 vCPU-hours."]}}